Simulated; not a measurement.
{"subject": "Diffusion of one Cu adatom on Al(111) with Sn in a quarter of its top layer", "series": ["Adatoms on Al(111) with Sn in a quarter of its top layer, in which the adatom changes", "Cu adatoms on Al(111), with a solute in a quarter of its top layer, in which the solute changes"], "substrate": "The cell has Al₆₀Sn₄ and one adatom, in 11.28 × 11.28 Å at 60°, and is 22.4 Å high. It was cut from the fcc crystal (a = 3.990 Å in r²SCAN+rVV10), with close-packed rows along x, and its lowest 32 atoms are held. The added element's arrangement is a chosen model, p(2×2), and wasn't compared with others, such as mixed, clustered or misfitted ones. The clean slab was relaxed in each semilocal method, also from one random shake, which found nothing lower by over 0.02 eV. No other reconstruction was tried, whatever the real face does.", "method": {"r²SCAN+rVV10": "Plane-wave PAW in the DFT code, with a cutoff of 450 eV (the middle of a smooth one), 3 × 3 k-points centred on Γ, Gaussian smearing of 0.15 eV extrapolated to zero, and a dipole correction. Sites and saddles were run without spin, unless a test of each found a lower magnetic state. Each site and saddle is converged to 0.03 eV/Å on DFT's own forces, and each saddle's DFT curvature along its path is negative or nearly zero, unless a doubt says otherwise. Forces had an SCF tolerance of 1e-6 eV an atom, which is looser than the default. Each energy had the default, and the program's search for lower electronic states.", "PBEsol": "Converged in the same way at its own lattice constant (+0.6%), with a cutoff of 420 eV. Its points began at r²SCAN+rVV10's, and it had no search of its own for other sites or paths.", "RPBE": "Converged in the same way at its own lattice constant (+1.9%), with a cutoff of 420 eV. Its points began at r²SCAN+rVV10's, and it had no search of its own for other sites or paths.", "search": "The learned potential PET-MAD-S v1.6.0, corrected to this case's 35 r²SCAN+rVV10 points, proposed the structures. From 8 unlike places it found 3 sites and traced 5 paths between sites, and 6 exchanges with one surface atom, of which DFT followed the lowest if it came within about 0.6 eV of the hops. Every energy here is DFT's, but which sites a saddle joins, and the stability of each point in other directions, rest on that corrected potential.", "left_out": "The energies have no zero-point or thermal part, and no spin–orbit coupling. The cell is neutral, and the surface has no defects but those named."}, "known_errors": ["No measurement on a strained, capped, alloyed or partly covered metal was compared. Against 87 measured barriers on flat faces, mostly of metals, r²SCAN+rVV10's median error is 26% (0.08 eV), more often too high than too low, which misses our mark of 20%. Between cases that share an adatom or a substrate and differ by over 0.1 eV, it has the right order in 169 of 186 pairs, with a mean error of 47% of the mean difference. The measurements have errors too, and those of different laboratories sometimes differ severalfold. On the 67 that all three have, the median errors are 25% in r²SCAN+rVV10, 26% in PBEsol and 19% in RPBE.", "Against 26 measured adsorption energies of metal atoms, nearly all on metals, r²SCAN+rVV10's median error is 26% (0.53 eV; always guessing the measured median gives 15%), and it binds too strongly in 21. That misses our mark of 10%.", "A harder search from other starts, begun on another potential, was made for 24 random cases of this sort. It changed none of 31 barriers by over 0.03 eV, and 2 more had a value in only one of the searches. Rearranged structures are only met by chance, and it met one over 0.1 eV below the usual search's lowest in 1 of those cases. In one its lowest site was 1.6 eV (20%) higher.", "In 15 random cases on flat metals, two more layers with a finer k-mesh and more vacuum changed barriers by a mean of 0.01 eV (2% of their mean size) and at most 0.03 eV, and adsorption energies by a mean of 0.04 eV (1% or less of their mean size) and at most 0.14 eV. In 1 case the larger cell gave no barrier. In one more the two cells' lowest sites were unlike structures, 2.8 eV apart.", "In 11 random cases on flat metals, a wider cell changed barriers by a mean of 0.01 eV (3% of their mean size) and at most 0.07 eV, and adsorption energies by a mean of 0.04 eV (1% of their mean size) and at most 0.11 eV. In one more the two cells' lowest sites were unlike structures, 1.1 eV apart."], "meanings": "An adsorption energy is from the clean slab and the free atom, and is negative where the atom binds. A barrier for hopping is the highest saddle on the lowest route that was found from the adatom's lowest site to a copy of it, less that site's energy. A structure counts as rearranged, and not as a site, if an atom of the slab has left its place, or if the adatom lies over 2 Å below where it would touch the slab from above (by covalent radii). In an exchange the adatom takes a surface atom's place, and that atom becomes the adatom. Its barrier also counts from the lowest site.", "doubts": ["Some of these results are doubtful; see the notes after them."], "energies_eV": {"barrier for hopping, in the easiest direction": {"r²SCAN+rVV10": 0.619, "PBEsol": 0.611, "RPBE": 0.535}, "barrier for exchange with a surface atom": {"r²SCAN+rVV10": 0.397, "PBEsol": 0.407, "RPBE": 0.373}, "adsorption energy": {"r²SCAN+rVV10": -3.347, "PBEsol": -3.348, "RPBE": -2.588}, "adsorption energy in the rearranged structure": {"r²SCAN+rVV10": -4.34}}, "agreement_between_methods": ["The barrier for hopping spans 0.084 eV among these 3 methods, or 14% of their mean size.", "The adsorption energy spans 0.760 eV among these 3 methods, or 25% of their mean size.", "Of the easiest hop and exchange, exchange is lower in r²SCAN+rVV10, PBEsol and RPBE.", "They agree on the sign of each energy that more than one of them gives."], "rates_per_second": {"about": "At 25, 100, 250 and 400 °C, for crossing one copy of that saddle from the site that its barrier counts from, by transition-state theory with no tunnelling or recrossing. Every method takes r²SCAN+rVV10's prefactors, which treat the adatom alone, on a held slab, as a quantum harmonic oscillator. The prefactors haven't been checked against measurements, and an error of 0.1 eV in a barrier changes a rate 49-fold at 25 °C and 5.6-fold at 400 °C.", "hopping, in the easiest direction": {"prefactor": "3.9e12, 3.9e12, 3.9e12, 3.9e12 (from vibrations of 3.5, 3.6 and 4.8 THz at the site, and 3.2 and 4.8 THz across the saddle)", "r²SCAN+rVV10": "1.4e2, 1.7e4, 4.2e6, 9.0e7", "PBEsol": "1.9e2, 2.2e4, 5.1e6, 1.0e8", "RPBE": "3.6e3, 2.3e5, 2.7e7, 3.8e8", "fastest_over_slowest": "26, 14, 6.4, 4.3"}, "exchange with a surface atom": {"prefactor": "3.9e12, 3.9e12, 3.9e12, 3.9e12 (assumed to be that for hopping in the easiest direction, so these rates may be tenfold off or more)", "r²SCAN+rVV10": "7.7e5, 1.7e7, 5.8e8, 4.1e9", "PBEsol": "5.2e5, 1.2e7, 4.7e8, 3.5e9", "RPBE": "2.0e6, 3.6e7, 9.9e8, 6.3e9", "fastest_over_slowest": "3.8, 2.9, 2.1, 1.8"}}, "routes_in_r²SCAN+rVV10": {"barrier for hopping, in the easiest direction": "Routes of this height span the whole plane. On the corrected potential one of them has 5 moves, of 0.1, 0.1, 2.9, 0.4 and 2.9 Å, and advances by (-2.8, 4.9) Å. A move of under 0.3 Å is the surface's own rearrangement, such as a dimer's flip.", "barrier for exchange with a surface atom": "On the corrected potential the Sn atom that is pushed out ends 6.9 Å from where the adatom was."}, "sites_and_saddles_in_r²SCAN+rVV10": {"lowest site": {"place": "an fcc hollow (above no atom of the second layer)", "nearest_neighbours_A": "1 Al at 2.38, 2 Al at 2.45, 1 Sn at 2.80, 1 Sn at 2.81", "height_over_the_clean_slab's_outermost_atom_A": 0.62, "most_displaced_atom_of_the_slab": "Sn, by 0.50 Å", "adatom's_Hirshfeld_moment_muB": 0.0, "change_in_the_work_function_eV": -0.02, "atoms_around_the_adatom_A": "Cu 0.00 0.00 0.00; Al 1.38 -0.80 -1.77; Al -0.23 1.77 -1.67; Al -1.65 -0.68 -1.67; Sn -0.16 -2.78 -0.35; Sn 2.33 1.53 -0.35; Sn -2.99 1.73 -0.51"}, "saddle of the hop": {"energy_over_the_lowest_site_eV": 0.619, "place": "the site atop an atom", "nearest_neighbours_A": "1 Al at 2.33, 1 Sn at 2.69, 1 Sn at 2.70", "height_over_the_clean_slab's_outermost_atom_A": 1.08, "most_displaced_atom_of_the_slab": "Sn, by 0.39 Å", "adatom's_Hirshfeld_moment_muB": 0.0, "change_in_the_work_function_eV": -0.07, "adatom's_rough_share_of_the_motion_along_the_path": 0.94, "atoms_around_the_adatom_A": "Cu 0.00 0.00 0.00; Al 0.03 -0.03 -2.33; Sn -2.54 -0.05 -0.87; Sn 2.56 -0.05 -0.84; Al -1.36 2.42 -2.13; Al 1.45 2.42 -2.13; Al -1.36 -2.47 -2.13; Al 1.44 -2.47 -2.13"}, "saddle of the exchange": {"energy_over_the_lowest_site_eV": 0.397, "nearest_neighbours_A": "2 Al at 2.35, 1 Sn at 2.52", "height_over_the_clean_slab's_outermost_atom_A": 0.57, "most_displaced_atom_of_the_slab": "Sn, by 0.63 Å", "adatom's_Hirshfeld_moment_muB": 0.0, "change_in_the_work_function_eV": -0.07, "adatom's_rough_share_of_the_motion_along_the_path": 0.43, "atoms_around_the_adatom_A": "Cu 0.00 0.00 0.00; Al -1.52 0.58 -1.69; Al 1.54 0.57 -1.68; Sn 0.02 -2.51 -0.26; Al 0.01 2.93 -1.57; Al -2.73 -1.99 -1.59; Al 2.75 -1.99 -1.59; Al 0.01 -0.37 -3.89; Sn -2.81 2.91 -0.50; Sn 2.82 2.91 -0.51"}, "end of the exchange": {"energy_over_the_lowest_site_eV": -0.738, "nearest_neighbours_A": "1 Al at 2.54, 2 Al at 2.59, 2 Al at 2.67, 1 Al at 2.78, 1 Al at 2.79, 1 Al at 2.83, 1 Al at 2.84", "height_over_the_clean_slab's_outermost_atom_A": -1.37, "most_displaced_atom_of_the_slab": "Sn, by 3.63 Å, with its neighbours 1 Al at 2.74, 1 Al at 2.81, 1 Al at 2.82, 1 Sn at 3.41, 1 Sn at 3.45 Å", "adatom's_Hirshfeld_moment_muB": 0.0, "change_in_the_work_function_eV": -0.04, "atoms_around_the_adatom_A": "Cu 0.00 0.00 0.00; Al 0.00 1.55 -2.01; Al 1.40 -0.89 -1.99; Al -1.40 -0.89 -1.98; Al 1.37 2.26 0.32; Al -1.38 2.26 0.32; Al -2.76 -0.10 0.32; Al 2.77 -0.10 0.32; Al 1.42 -2.43 0.33; Al -1.41 -2.44 0.33; Al 2.83 1.54 -1.97; Al -2.83 1.54 -1.97; Al 0.00 -3.38 -1.96"}, "other site 1": {"energy_over_the_lowest_site_eV": 0.052, "place": "0.2 Å from an hcp hollow (above an atom of the second layer)", "nearest_neighbours_A": "1 Al at 2.35, 2 Al at 2.44, 2 Sn at 2.89", "height_over_the_clean_slab's_outermost_atom_A": 0.57, "most_displaced_atom_of_the_slab": "Sn, by 0.36 Å", "adatom's_Hirshfeld_moment_muB": 0.0, "change_in_the_work_function_eV": -0.02, "atoms_around_the_adatom_A": "Cu 0.00 0.00 0.00; Al 0.00 -1.55 -1.77; Al -1.41 1.14 -1.62; Al 1.42 1.14 -1.62; Sn 2.57 -1.27 -0.36; Sn -2.57 -1.27 -0.36; Sn 0.00 3.64 -0.53; Al 0.00 0.24 -3.90"}, "rearranged structure": {"energy_over_the_lowest_site_eV": -0.993, "place": "beneath the surface", "nearest_neighbours_A": "2 Al at 2.46, 2 Al at 2.49, 1 Sn at 2.62, 2 Al at 2.64, 1 Al at 2.80", "height_over_the_clean_slab's_outermost_atom_A": -1.42, "most_displaced_atom_of_the_slab": "Sn, by 1.22 Å, with its neighbours 1 Cu at 2.62, 2 Al at 2.80 Å", "adatom's_Bader_charge_e": -1.95, "adatom's_Hirshfeld_moment_muB": 0.0, "change_in_the_work_function_eV": 0.0, "atoms_around_the_adatom_A": "Cu 0.00 0.00 0.00; Al -0.47 1.38 -1.98; Al 0.96 -1.10 -1.98; Al 2.46 -0.22 0.33; Al 1.04 2.24 0.33; Sn -1.35 -0.78 2.11; Al -1.78 1.90 0.43; Al 0.75 -2.49 0.43; Al -1.84 -1.06 -1.83; Al 2.40 1.38 -1.95; Al -2.08 -2.87 0.40; Al -3.52 -0.37 0.40; Al -3.31 1.33 -1.88; Al -0.50 -3.53 -1.88"}}, "clean_surface": {"work_function_eV": {"r²SCAN+rVV10": 4.32, "PBEsol": 4.22, "RPBE": 4.01}}, "free_atom": {"moment_muB": {"r²SCAN+rVV10": 1.0, "PBEsol": 1.0, "RPBE": 1.0}}, "notes_on_the_results": {"doubts": ["The search met a structure in which the atom has gone beneath the surface, or displaced or reacted with its atoms, and which is 0.99 eV lower in r²SCAN+rVV10. So any barriers are those of a metastable adatom, and the barrier to that structure, which wasn't calculated, may be lower."]}, "run_times": ["r²SCAN+rVV10 relaxation of a bulk metal in the DFT code (1 atoms): 7 s on 8 vCPUs (AMD EPYC).", "r²SCAN+rVV10 relaxation of a clean slab (64 atoms): 104 s on 16 vCPUs (AMD EPYC).", "search for sites and paths on the learned potential PET-MAD-S v1.6.0 (65 atoms): 566 s on 8 vCPUs (AMD EPYC).", "r²SCAN+rVV10 single points that steer the search in the DFT code, 6 runs (65 atoms): 14 to 18 s each on one H100.", "search for sites and paths on the learned potential PET-MAD-S v1.6.0, corrected to the DFT points so far, 4 runs (65 atoms): 407 to 849 s each on 8 vCPUs (AMD EPYC).", "r²SCAN+rVV10 points that settle a minimum, and its search for lower states, in the DFT code, 4 runs (65 atoms): 31 to 45 s each on one H100.", "r²SCAN+rVV10 points that settle a saddle, and its search for lower states, in the DFT code, 2 runs (65 atoms): 36 to 49 s each on one H100.", "r²SCAN+rVV10 single point of a clean slab, with the search for lower states, in the DFT code (64 atoms): 132 s on 16 vCPUs (AMD EPYC).", "r²SCAN+rVV10 states of a free atom in the DFT code (1 atoms): 31 s on 8 vCPUs (AMD EPYC).", "r²SCAN+rVV10 single points for the adatom's vibrations in the DFT code, 2 runs (65 atoms): 17 s each on one H100.", "PBEsol relaxation of a bulk metal in the DFT code (1 atoms): 5 s on 8 vCPUs (AMD EPYC).", "PBEsol relaxation of a clean slab, 2 runs (64 atoms): 15 to 123 s each on 16 vCPUs (AMD EPYC, AMD EPYC 9755).", "PBEsol single point of a clean slab, with the search for lower states, in the DFT code (64 atoms): 96 s on 16 vCPUs (AMD EPYC).", "PBEsol states of a free atom in the DFT code (1 atoms): 11 s on 8 vCPUs (AMD EPYC).", "PBEsol points that settle a minimum, and its search for lower states, in the DFT code, 2 runs (65 atoms): 24 to 28 s each on one H100.", "PBEsol points that settle a saddle, and its search for lower states, in the DFT code, 2 runs (65 atoms): 28 to 31 s each on one H100.", "RPBE relaxation of a bulk metal in the DFT code (1 atoms): 6 s on 8 vCPUs (AMD EPYC).", "RPBE relaxation of a clean slab, 2 runs (64 atoms): 13 to 85 s each on 16 vCPUs (AMD EPYC).", "RPBE single point of a clean slab, with the search for lower states, in the DFT code (64 atoms): 99 s on 16 vCPUs (AMD EPYC 9755).", "RPBE states of a free atom in the DFT code (1 atoms): 11 s on 8 vCPUs (AMD EPYC).", "RPBE points that settle a minimum, and its search for lower states, in the DFT code, 2 runs (65 atoms): 34 to 37 s each on one H100.", "RPBE points that settle a saddle, and its search for lower states, in the DFT code, 2 runs (65 atoms): 36 to 37 s each on one H100."]}